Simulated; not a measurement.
{"formula": "Sr6ZnIn3", "space_group": "P2_1/m", "property": "relaxed structure and formation energy", "method": {"name": "r²SCAN", "program": "dft", "known_error": "On alloys and other crystals with few anions or none in our tests, it missed measured formation enthalpies by 0.05 eV per atom and volumes by 1.5% on average. Its competing phases and elements may have used any of our builds. Put on one zero, their energies agreed within 0.13 meV per atom in nine of ten, but about one magnetic run in fifty ended in another state."}, "notes": ["A learned potential took the relaxation's first steps, and DFT finished it. No distortion of lower symmetry was looked for, except any that an order of spins or orbitals brings, so the crystal may be unstable against one.", "The hull is built from a list of measured and predicted phases of these elements, in the same method. Most of those were relaxed by a learned potential and then loosely by DFT, which in a few left the potential's cell as it was.", "The states at the Fermi level are averaged over about 0.1 eV.", "A label such as Sr1 counts that element's sites, in the structure's order.", "The formation energy is relative to fcc Sr (ferromagnetic in r²SCAN, unlike the real metal; the moments lower that metal by about 8 meV per Sr atom), hcp Zn and tetragonal In.", "Our list of phases has no other structure of this formula, so none was compared."], "structure": {"cell": {"a": 10.05, "b": 5.726, "c": 13.271, "beta": 112.16}, "sites": [["Sr", "2e", 0.0191, 0.25, 0.4155], ["Sr", "2e", 0.2573, 0.25, 0.9983], ["Sr", "2e", 0.3724, 0.25, 0.3626], ["Sr", "2e", 0.375, 0.25, 0.647], ["Sr", "2e", 0.6559, 0.25, 0.1706], ["Sr", "2e", 0.8286, 0.25, 0.8397], ["Zn", "2e", 0.5446, 0.25, 0.9078], ["In", "2e", 0.0761, 0.25, 0.7217], ["In", "2e", 0.7422, 0.25, 0.5298], ["In", "2e", 0.9749, 0.25, 0.1336]], "relaxed_in": "r²SCAN", "before_relaxation": {"source": "a calculated one from the Alexandria database", "space_group": "P2_1/m", "cell": {"a": 10.045, "b": 5.785, "c": 13.261, "beta": 111.66}, "sites": [["Sr", "2e", 0.0188, 0.25, 0.4153], ["Sr", "2e", 0.2563, 0.25, 0.9986], ["Sr", "2e", 0.3706, 0.25, 0.3594], ["Sr", "2e", 0.3789, 0.25, 0.6453], ["Sr", "2e", 0.6563, 0.25, 0.1728], ["Sr", "2e", 0.8288, 0.25, 0.838], ["Zn", "2e", 0.5435, 0.25, 0.9086], ["In", "2e", 0.0804, 0.25, 0.7211], ["In", "2e", 0.7395, 0.25, 0.5299], ["In", "2e", 0.9748, 0.25, 0.1313]]}}, "values": {"formation_energy_eV_per_atom": -0.368, "energy_above_hull_meV_per_atom": 47, "cohesive_energy_eV_per_atom": 2.31, "band_gap_eV": 0.0, "states_at_fermi_level_per_eV_per_atom": 0.39, "unenhanced_sommerfeld_coefficient_mJ_per_K2_per_mol_of_atoms": 0.92, "density_g_per_cm3": 4.39, "volume_Å3_per_atom": 35.36, "magnetic_order": "none", "dimensions_of_bonding": 3, "is_polar": false, "nearest_neighbours_Å": {"Sr–Zn": 3.23, "Sr–In": 3.33, "In–In": 3.36}, "neighbours": {"Sr1": "7 In at 3.33 to 3.88 Å and 5 Sr (1 at 3.73, 2 at 3.75 and 2 at 3.87 Å) [anticuboctahedron]", "Sr2": "4 In (1 at 3.43, 2 at 3.69 and 1 at 3.89 Å), 3 Zn (2 at 3.44 and 1 at 3.52 Å) and 7 Sr (6 at 3.79 to 4.02 and 1 at 4.53 Å)", "Sr3": "4 In (1 at 3.54, 2 at 3.58 and 1 at 4.00 Å) and 10 Sr (6 at 3.77 to 3.92 and 4 at 4.48 to 4.58 Å)", "Sr4": "1 Zn at 3.23 Å, 3 In (1 at 3.50 and 2 at 3.61 Å) and 6 Sr at 3.73 to 3.86 Å", "Sr5": "3 Zn (1 at 3.24 and 2 at 3.43 Å), 3 In (1 at 3.42 and 2 at 3.82 Å) and 7 Sr (6 at 3.79 to 3.93 and 1 at 4.48 Å)", "Sr6": "1 Zn at 3.30 Å, 5 In at 3.40 to 3.87 Å and 5 Sr (2 at 3.87, 2 at 3.92 and 1 at 4.02 Å)", "Zn": "8 Sr at 3.23 to 3.52 Å [cube]", "In1": "8 Sr at 3.33 to 3.88 Å and 3 In (1 at 3.36 and 2 at 3.59 Å)", "In2": "1 In at 3.36 Å and 9 Sr at 3.54 to 3.87 Å", "In3": "9 Sr at 3.42 to 4.00 Å and 2 In at 3.59 Å"}, "lowest_mixture_of_other_formulas": [{"formula": "Sr3In2", "space_group": "C2/c", "share_of_atoms": 0.511, "formation_energy_eV_per_atom": -0.484, "structure_is_by_analogy": true}, {"formula": "Sr28In11", "space_group": "Imm2", "share_of_atoms": 0.339, "formation_energy_eV_per_atom": -0.388, "structure_is_from": "the Materials Project"}, {"formula": "SrZn2", "space_group": "Imma", "share_of_atoms": 0.15, "formation_energy_eV_per_atom": -0.246, "structure_is_from": "the Materials Project"}], "energy_above_that_mixture_meV_per_atom": 47}, "notes_on_the_results": {"notes": ["No lower state came from starting with parallel or opposed spins. The first, coarse run had moments, which died in the relaxation."]}, "run_times": {"relaxation_and_ground_state": ["The learned potential PET-MAD, first guess at the structure, which DFT may not use (20 atoms): 8 s on 4 vCPUs (AMD EPYC).", "r²SCAN single point (20 atoms, 12 k-points, spin-polarised): 49 s on 4 vCPUs (AMD EPYC).", "r²SCAN single point, 9 runs (20 atoms, 50 k-points, light settings): from 10 s to 3.2 min (spin-polarised) on 16 vCPUs (AMD EPYC), summing to 7.5 min.", "r²SCAN relaxation, 3 runs (20 atoms): from 28 s (120 k-points, 2 steps) to 1.9 min (60 k-points, spin-polarised, 6 steps) on 16 vCPUs (AMD EPYC), summing to 4.2 min.", "r²SCAN single point with band energies (20 atoms, 72 k-points, bands at 119 k-points): 43 s on 16 vCPUs (AMD EPYC).", "Together these used 3.4 vCPU-hours."]}}